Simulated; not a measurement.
{"material": "amorphous SiO₂/largely crystalline HfO₂ with an oxide layer of W, at 10.9×10¹⁴ cations/cm²", "family": "thinner and thicker dipole layers between amorphous silica and largely crystalline hafnia", "design": {"dopant": "W", "codopant": null, "share": 50, "cations": 12}, "added_cations_1e14_per_cm2": {"W": 10.88}, "method": "Learned potentials made this structure. NEP89 quenched the two films, and PET-MAD relaxed them, and then, with every mass set to 25 u, melted the middle of the stack at 5000 K, held it at 3200 K for 4.5 ps, cooled it to 1400 K in 9 ps and then to 100 K, and relaxed it. r²SCAN at 500 eV (PAW, Γ point, dipole correction) then relaxed it for up to 12 steps, towards 0.12 eV/Å. Atoms tagged 0 stayed where the potentials put them, and those tagged 2 moved as one body. The undoped stacks' and crystalline oxides' values were calculated beforehand in the DFT code, with the same PAW files. A threshold shift is the vacuum step of a blank, which is the same stack with a layer of HfO₂, less this stack's. Each film's order is measured by the strongest Bragg peak of its outermost 12 cations, which is 1 in a perfect crystal. With only that many atoms, even a glass has a sizeable peak by chance. They are mostly atoms that are held during the melt, so either film can be less ordered nearer the layer. A cell counts only if a chain of bonds to oxygen joins the silica to the hafnia. By our own rule, a bond is within 1.25 times the sum of two covalent radii, or 3.1 Å for Ag, Cd, Hg, Tl, Pb, Bi and Po. This test wasn't applied to the blank's cells, or to those of the check against measurements. The blank's layer has as many cations as this one. What HSE06 adds to the blank is taken from a blank with eight.", "check_against_measurements": "At this dose the method failed its check. With La, Al and Y, mean shifts from the blank were 0.37 V off, where predicting no shift gives 0.29, though the three came out in the measured order. From the stack with no layer, which wasn't the check's zero, they were 0.20 V off. The measured values were interpolated or scaled from other doses, and the other elements and quantities are unchecked at this one. No measured shift was compared for W.", "limits": "There is no silicon channel, gate metal or fixed charge, and the layer was put at the interface by hand. The potentials have no explicit long-range electrostatics. PET-MAD's energies favour large dipoles more than r²SCAN's do, so it probably exaggerates differences between layers. The slab's free faces can set its gap. The melt's height is fixed by an assumed volume for each oxide, which the added thickness mostly repeats.", "zero_of_the_shifts": "The blank only adds HfO₂ to HfO₂, which should shift nothing, yet its vacuum step lies 0.41 ± 0.05 V from that of the stack with no layer, for an unknown cause. So the zero of these shifts is unsure by about that much, and those from the blank were mostly more negative than the measured ones. This layer's mean shift is negative from the blank and positive from the stack with no layer, so the calculation doesn't show which way it moves a threshold.", "threshold_shift_of_all_cells_V": {"mean": -0.392, "standard_error": 0.086, "cells": 108, "mean_from_the_stack_with_no_layer": 0.01}, "r2SCAN": {"vacuum_step_hafnia_less_silica_eV": -1.861, "slab_gap_eV": 2.841, "highest_filled_state_shares": {"Si": 0.0, "O": 0.95, "Hf": 0.03, "W": 0.02}, "lowest_empty_state_shares": {"Si": 0.0, "O": 0.36, "Hf": 0.03, "W": 0.61}, "threshold_shift_V": 0.815, "largest_force_left_eV_per_angstrom": 0.095, "dopants": {"W": {"effective_coordination_number": 4.71, "oxygen_bond_angstrom": 1.846, "share_of_its_oxygens_on_Si": 0.16, "share_of_its_oxygens_on_Hf": 0.5}}, "strongest_Bragg_peak_of_the_outermost": {"Hf": 1.0, "Si": 0.65}, "fewest_bonds_to_cut_to_part_the_films": 6, "Si_O_Si_bridges": 43, "oxygens_on_one_Si": 10, "O_O_bonds": 0}, "structure_from_the_learned_potentials": {"cell_angstrom": [10.5, 10.5, 33.0], "elements": "Si O O Si Si Si Si O O Si Si O Si O O O O O O Si O O Si O O O O Si O Si O Si O O O O O O Si O O O Si O Si O Si Si O Si O Si Si O O Si O O O O O O O Si O Si O O O O O O O O O Hf Hf Hf O O O Hf O Hf O Hf O Hf Hf Hf O O O Hf O O Hf Hf O O Hf Hf O O O Hf O O Hf O O Hf O O O O O Hf Hf O O Hf O O Hf O O Hf Hf O O O O O O O O O O O Hf O O O W O O W O O O O O W W O W O O O W O O W W O W O O O W O O O O O O O W O O O W O O O O O O O O O", "tags": "000110000011010101110110011001011111011101001111100011011110010010101010121212222212222122112112112121211122111211212122112212222111211211211122111111111111111111111111111111111111111111111111", "positions_angstrom": [[0.76, 0.581, 6.049], [4.452, 4.374, 8.215], [8.65, 3.185, 6.938], [2.287, 2.756, 13.927], [9.018, 4.748, 10.609], [4.683, 7.5, 6.749], [5.706, 1.906, 6.142], [0.191, 9.733, 6.756], [2.17, 0.05, 5.397], [8.631, 1.666, 6.349], [6.299, 6.245, 10.603], [4.708, 6.362, 10.128], [9.533, 9.768, 7.898], [2.827, 5.337, 16.539], [4.379, 6.017, 6.136], [7.378, 4.974, 10.614], [1.183, 1.844, 6.974], [10.371, 0.46, 11.893], [5.861, 1.81, 11.552], [6.266, 0.25, 11.192], [5.341, 3.475, 5.877], [5.737, 10.403, 9.672], [4.809, 3.012, 11.991], [3.704, 10.429, 7.652], [3.813, 7.754, 8.104], [2.574, 0.026, 11.999], [9.961, 6.04, 10.838], [9.352, 4.511, 7.542], [2.787, 3.875, 6.238], [1.764, 7.977, 13.678], [4.206, 8.718, 5.758], [4.817, 8.378, 15.949], [9.988, 10.148, 9.398], [3.542, 7.794, 16.773], [5.216, 4.782, 15.33], [5.297, 9.893, 12.205], [7.197, 1.58, 5.599], [6.14, 6.608, 12.208], [3.621, 3.354, 9.265], [5.665, 4.1, 12.852], [8.646, 0.603, 7.592], [4.172, 3.825, 10.714], [1.56, 3.396, 7.186], [2.054, 3.38, 8.731], [3.504, 7.399, 9.688], [0.915, 9.353, 13.7], [0.579, 7.15, 11.086], [1.176, 0.193, 12.827], [1.889, 7.036, 10.023], [7.62, 7.162, 7.897], [9.89, 1.242, 5.356], [4.726, 0.668, 8.682], [3.754, 9.396, 12.03], [9.378, 3.687, 11.807], [8.622, 8.436, 7.894], [9.503, 9.966, 10.934], [7.087, 7.116, 9.449], [3.818, 1.742, 9.466], [3.462, 2.611, 12.816], [9.582, 4.357, 9.138], [0.354, 4.46, 6.907], [10.13, 8.482, 11.19], [4.675, 0.869, 5.422], [4.265, 4.461, 6.591], [7.877, 10.306, 11.208], [3.661, 10.243, 6.027], [3.706, 8.738, 10.557], [8.454, 5.859, 7.313], [7.673, 3.779, 16.651], [5.608, 1.663, 7.759], [5.353, 7.345, 14.803], [6.298, 7.531, 7.01], [0.378, 8.487, 24.051], [6.624, 1.562, 27.642], [5.66, 8.599, 23.618], [5.186, 1.56, 26.116], [4.07, 1.1, 16.136], [10.441, 5.056, 26.112], [6.298, 10.309, 25.829], [9.069, 5.055, 27.58], [3.772, 6.816, 25.636], [10.436, 1.56, 26.113], [10.258, 9.084, 20.24], [5.183, 8.562, 26.122], [3.77, 10.314, 25.634], [7.771, 10.309, 27.214], [9.03, 3.3, 25.628], [1.829, 6.797, 23.639], [7.774, 6.808, 27.214], [7.774, 3.305, 27.212], [5.972, 1.488, 24.023], [7.733, 0.987, 16.25], [3.812, 8.566, 27.594], [9.751, 8.413, 22.283], [0.573, 5.073, 24.056], [9.024, 6.81, 25.629], [10.087, 1.772, 22.09], [7.109, 10.21, 23.421], [1.372, 8.561, 27.641], [8.222, 8.523, 23.715], [2.521, 6.81, 27.218], [7.498, 3.151, 23.58], [6.307, 3.309, 25.821], [3.344, 0.28, 22.644], [2.932, 5.13, 23.284], [2.349, 3.278, 20.072], [1.057, 3.308, 25.821], [6.63, 5.056, 27.642], [4.222, 9.027, 22.052], [0.674, 4.267, 20.073], [5.966, 8.604, 17.108], [2.523, 3.308, 27.215], [1.552, 7.351, 15.172], [5.987, 3.236, 22.153], [1.05, 6.81, 25.828], [4.717, 0.254, 17.943], [1.048, 10.311, 25.828], [7.246, 6.694, 23.505], [2.519, 10.311, 27.218], [9.064, 8.56, 27.584], [4.031, 1.944, 20.644], [9.513, 5.103, 20.677], [3.814, 1.561, 27.59], [3.779, 3.307, 25.632], [1.847, 3.476, 23.81], [6.299, 6.811, 25.83], [1.377, 5.058, 27.641], [10.435, 8.561, 26.114], [5.19, 5.058, 26.117], [8.195, 9.701, 21.532], [7.843, 4.981, 24.12], [2.865, 8.556, 23.61], [9.02, 10.311, 25.627], [8.968, 3.566, 22.079], [0.333, 10.332, 22.318], [6.624, 8.559, 27.644], [0.735, 1.637, 24.088], [1.005, 7.21, 21.897], [1.372, 1.564, 27.642], [8.47, 1.334, 23.312], [1.69, 10.225, 23.731], [1.37, 2.816, 21.973], [3.818, 5.059, 27.586], [9.064, 1.555, 27.587], [0.777, 1.11, 17.914], [2.089, 0.625, 16.788], [7.752, 8.77, 18.928], [4.773, 1.769, 22.229], [8.18, 6.43, 16.544], [4.388, 9.819, 15.365], [5.157, 8.894, 20.049], [5.209, 5.246, 18.059], [8.684, 4.869, 18.887], [9.713, 4.069, 13.686], [4.331, 4.243, 17.025], [3.581, 5.748, 13.332], [5.22, 5.768, 13.717], [5.596, 1.648, 14.689], [9.194, 5.667, 13.508], [5.387, 2.634, 16.878], [7.028, 2.36, 15.542], [3.038, 2.761, 15.369], [0.292, 5.983, 17.19], [5.952, 9.65, 18.668], [1.88, 6.861, 16.944], [1.196, 6.962, 12.57], [8.773, 10.09, 19.727], [1.115, 3.887, 13.597], [3.639, 2.634, 23.285], [2.387, 6.458, 18.986], [8.99, 5.044, 17.065], [1.552, 1.423, 19.497], [1.238, 8.402, 18.041], [5.729, 0.116, 21.927], [1.364, 1.408, 13.86], [9.881, 4.278, 15.551], [3.885, 6.976, 21.955], [8.814, 6.598, 22.086], [1.373, 7.726, 19.784], [9.317, 1.294, 20.326], [7.038, 0.527, 19.278], [3.829, 4.47, 20.883], [4.655, 5.388, 22.202], [5.327, 5.291, 23.953], [10.331, 6.723, 19.818], [2.57, 8.814, 20.633], [9.831, 10.487, 18.113], [6.279, 6.08, 21.752], [8.209, 2.906, 14.183], [3.285, 8.38, 13.215], [3.196, 3.371, 18.207], [0.134, 2.618, 17.426]]}, "structure_after_r2SCAN": {"cell_angstrom": [10.5, 10.5, 33.0], "elements": "Si O O Si Si Si Si O O Si Si O Si O O O O O O Si O O Si O O O O Si O Si O Si O O O O O O Si O O O Si O Si O Si Si O Si O Si Si O O Si O O O O O O O Si O Si O O O O O O O O O Hf Hf Hf O O O Hf O Hf O Hf O Hf Hf Hf O O O Hf O O Hf Hf O O Hf Hf O O O Hf O O Hf O O Hf O O O O O Hf Hf O O Hf O O Hf O O Hf Hf O O O O O O O O O O O Hf O O O W O O W O O O O O W W O W O O O W O O W W O W O O O W O O O O O O O W O O O W O O O O O O O O O", "tags": "000110000011010101110110011001011111011101001111100011011110010010101010121212222212222122112112112121211122111211212122112212222111211211211122111111111111111111111111111111111111111111111111", "positions_angstrom": [[0.76, 0.581, 6.049], [4.452, 4.374, 8.215], [8.65, 3.185, 6.938], [2.613, 2.686, 13.842], [9.132, 4.787, 10.614], [4.683, 7.5, 6.749], [5.706, 1.906, 6.142], [0.191, 9.733, 6.756], [2.17, 0.05, 5.397], [8.631, 1.666, 6.349], [6.39, 6.234, 10.573], [4.797, 6.335, 10.114], [9.533, 9.768, 7.898], [3.468, 5.356, 16.396], [4.379, 6.017, 6.136], [7.492, 4.985, 10.634], [1.183, 1.844, 6.974], [10.489, 0.471, 11.892], [6.08, 1.859, 11.383], [6.4, 0.271, 11.102], [5.341, 3.475, 5.877], [5.787, 10.396, 9.622], [5.005, 3.004, 11.867], [3.704, 10.429, 7.652], [3.813, 7.754, 8.104], [2.678, -0.001, 11.939], [10.069, 6.09, 10.811], [9.352, 4.511, 7.542], [2.787, 3.875, 6.238], [1.982, 8.008, 13.643], [4.206, 8.718, 5.758], [5.359, 8.406, 15.804], [10.063, 10.142, 9.373], [4.055, 7.833, 16.579], [5.832, 4.731, 15.233], [5.424, 9.982, 12.157], [7.197, 1.58, 5.599], [6.308, 6.676, 12.149], [3.626, 3.347, 9.255], [5.84, 4.127, 12.702], [8.646, 0.603, 7.592], [4.235, 3.828, 10.677], [1.56, 3.396, 7.186], [2.054, 3.38, 8.731], [3.593, 7.383, 9.687], [1.097, 9.364, 13.704], [0.706, 7.18, 11.076], [1.311, 0.198, 12.803], [1.985, 7.041, 10.001], [7.62, 7.162, 7.897], [9.89, 1.242, 5.356], [4.726, 0.668, 8.682], [3.906, 9.424, 11.996], [9.632, 3.737, 11.772], [8.622, 8.436, 7.894], [9.624, 9.982, 10.92], [7.149, 7.124, 9.448], [3.821, 1.732, 9.48], [3.758, 2.439, 12.726], [9.582, 4.357, 9.138], [0.354, 4.46, 6.907], [10.27, 8.514, 11.207], [4.675, 0.869, 5.422], [4.265, 4.461, 6.591], [7.995, 10.305, 11.148], [3.661, 10.243, 6.027], [3.852, 8.708, 10.559], [8.454, 5.859, 7.313], [8.247, 3.719, 16.627], [5.608, 1.663, 7.759], [5.847, 7.337, 14.683], [6.298, 7.531, 7.01], [1.239, 8.413, 23.864], [7.574, 1.497, 27.46], [6.5, 8.529, 23.46], [6.136, 1.496, 25.934], [4.626, 1.14, 16.004], [11.391, 4.991, 25.93], [7.248, 10.245, 25.647], [10.018, 4.99, 27.398], [4.722, 6.751, 25.455], [11.386, 1.496, 25.931], [10.987, 9.006, 20.086], [6.133, 8.497, 25.94], [4.72, 10.249, 25.452], [8.721, 10.244, 27.032], [9.98, 3.236, 25.447], [2.729, 6.727, 23.427], [8.724, 6.744, 27.032], [8.724, 3.241, 27.03], [6.824, 1.43, 23.839], [8.208, 0.946, 16.111], [4.762, 8.501, 27.412], [10.546, 8.354, 22.146], [1.442, 5.022, 23.867], [9.974, 6.746, 25.448], [10.889, 1.679, 21.889], [7.931, 10.14, 23.25], [2.322, 8.496, 27.459], [9.057, 8.473, 23.593], [3.471, 6.746, 27.037], [8.347, 3.088, 23.411], [7.257, 3.244, 25.639], [4.158, 0.2, 22.432], [3.809, 5.024, 23.154], [3.119, 3.228, 19.946], [2.007, 3.244, 25.639], [7.579, 4.992, 27.46], [5.032, 8.952, 21.885], [1.468, 4.24, 19.988], [6.554, 8.56, 16.938], [3.473, 3.244, 27.033], [1.898, 7.342, 15.126], [6.789, 3.21, 22.007], [2.0, 6.746, 25.646], [5.403, 0.244, 17.808], [1.998, 10.247, 25.646], [8.072, 6.636, 23.368], [3.469, 10.247, 27.036], [10.014, 8.496, 27.402], [4.86, 1.91, 20.479], [10.281, 5.041, 20.557], [4.764, 1.496, 27.408], [4.729, 3.242, 25.451], [2.678, 3.406, 23.611], [7.249, 6.747, 25.648], [2.327, 4.993, 27.459], [11.385, 8.496, 25.932], [6.14, 4.993, 25.935], [8.946, 9.602, 21.371], [8.689, 4.915, 23.954], [3.704, 8.506, 23.462], [9.97, 10.246, 25.445], [9.798, 3.478, 21.944], [1.139, 10.256, 22.13], [7.574, 8.495, 27.462], [1.575, 1.559, 23.905], [1.804, 7.13, 21.713], [2.321, 1.499, 27.461], [9.306, 1.247, 23.14], [2.512, 10.165, 23.521], [2.186, 2.718, 21.81], [4.768, 4.995, 27.404], [10.014, 1.491, 27.405], [1.423, 1.07, 17.85], [2.704, 0.559, 16.717], [8.455, 8.708, 18.721], [5.6, 1.707, 22.054], [8.837, 6.345, 16.556], [4.98, 9.866, 15.248], [5.879, 8.843, 19.867], [5.808, 5.292, 17.988], [9.382, 4.702, 18.843], [10.162, 4.09, 13.598], [4.933, 4.31, 16.932], [3.866, 5.78, 13.499], [5.544, 5.757, 13.66], [6.099, 1.707, 14.55], [9.646, 5.696, 13.522], [5.94, 2.642, 16.771], [7.522, 2.364, 15.467], [3.439, 2.672, 15.236], [0.941, 5.844, 17.131], [6.633, 9.622, 18.476], [2.43, 6.862, 16.837], [1.407, 7.004, 12.529], [9.469, 10.001, 19.547], [1.556, 3.91, 13.439], [4.451, 2.509, 23.137], [3.092, 6.462, 18.828], [9.62, 4.925, 17.011], [2.271, 1.375, 19.403], [1.838, 8.34, 17.91], [6.532, 0.054, 21.76], [1.547, 1.439, 13.806], [10.442, 4.184, 15.461], [4.653, 6.894, 21.859], [9.615, 6.544, 21.962], [2.085, 7.684, 19.693], [10.07, 1.202, 20.156], [7.773, 0.461, 19.124], [4.62, 4.433, 20.724], [5.507, 5.316, 22.033], [6.203, 5.266, 23.775], [11.063, 6.646, 19.672], [3.329, 8.748, 20.507], [10.483, 10.409, 17.942], [7.081, 6.071, 21.556], [8.678, 2.948, 14.116], [3.504, 8.434, 13.226], [3.83, 3.333, 18.057], [0.797, 2.586, 17.369]]}, "notes_on_the_results": {"note": "This is one small cell. Its step scatters from cell to cell by 0.6 to 1.2 V, depending on the layer, so only the mean of many is a prediction. A state's shares are as the DFT code divides it among the atoms, and another division would give other shares. In 25 of the 108 cells in the mean, cutting 3 bonds or fewer would part the two films. The other 83 have a mean shift of −0.36 ± 0.10 V."}, "run_times": ["melt and quench of 2 cells with the learned potential PET-MAD, 64 runs (192 atoms): 2,823 to 6,207 s each on 4 vCPUs (AMD EPYC, Intel Xeon).", "r²SCAN relaxation, 128 runs (192 atoms): 179 to 1,510 s each on 16 vCPUs (AMD EPYC, Intel Xeon).", "HSE06 single point, 4 runs (192 atoms): 663 to 1,367 s each on 16 vCPUs (AMD EPYC, Intel Xeon)."]}